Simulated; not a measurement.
{"formula": "PdRhO4", "space_group": "P2_1/c", "property": "orbital make-up of the electronic states", "method": {"name": "r²SCAN, with Löwdin's projections of the states", "program": "our DFT code", "known_error": "In our tests on 61 crystals, our DFT code and VASP agreed within 0.05 eV on a centre and 1 point on a share nine times in ten, but another choice of orbitals often changes a share by 10 to 60% of itself, and typically moves a centre by 0.1 eV, or by 0.3 for an early metal's d and 0.7 for a metal's p."}, "notes": ["Our DFT code projects the states on free atoms' orbitals, made orthogonal by Löwdin's method, and our own script averages over energy, so counts and shares are approximate.", "A shell's centre is the mean energy of the middle 80% of its filled states, over all its element's atoms, and its marks are the means around their 10% and 90% points. Its count includes its share of the bonds, so a formally empty shell has one too.", "What a shell has below the lowest energy that is counted, as in the 2s bands of N, O and F, is left out, so its count can be short.", "Energies are from the Fermi level, and states are counted down to −12 eV. A shell may have gaps between its marks, so its centre is a mean and needn't be a level. Weight in a distant band can pull a mark far out, and the centre too.", "Densities of states are of both spins, and are converged to about 5%, except beside narrow peaks and in dips. Those at the Fermi level are averaged over about 0.1 eV, so beside a steep edge they take in its tail.", "The rest of the states lies in shells that aren't named, such as most elements' outer s, or in no orbital, as between the atoms. Most metals' empty p shells aren't projected on, so their neighbours' counts and shares take in part of that weight.", "The remaining notes are on the crystal's structure and ground state.", "Without a U, r²SCAN can turn an insulating oxide or halide with moments into a metal.", "r²SCAN can give a metal moments that are too large, or that the real one lacks, and can choose the wrong order."], "caution": "The crystal's structure or ground state is in some doubt; see the notes after the results.", "values": {"filled_shells": {"Pd 4d": {"electrons_per_atom": 7.9, "centre_eV": -4.54, "lower_mark_eV": -7.4, "upper_mark_eV": -1.6}, "Rh 4d": {"electrons_per_atom": 6.9, "centre_eV": -3.71, "lower_mark_eV": -7.3, "upper_mark_eV": -0.8}, "O 2p": {"electrons_per_atom": 4.8, "centre_eV": -4.32, "lower_mark_eV": -7.4, "upper_mark_eV": -1.2}}, "states_at_the_fermi_level_per_eV_per_atom": 0.13, "mean_states_per_eV_per_atom_in_ranges_from_the_fermi_level": {"−1.5 to 0 eV": 0.54, "−0.3 to 0 eV": 0.15, "0 to 0.3 eV": 0.28, "0 to 1.5 eV": 0.39}, "shares_at_the_fermi_level_percent": {"O 2p": 46, "Rh 4d": 42, "Pd 4d": 8, "the rest": 4}, "states_at_the_fermi_level_per_eV_per_atom_of_its_element": {"Pd 4d": 0.063, "Rh 4d": 0.33, "O 2p": 0.093}}, "structure": {"cell": {"a": 5.546, "b": 4.389, "c": 5.552, "beta": 112.6}, "sites": [["Pd", "2a", 0, 0, 0], ["Rh", "2d", 0.5, 0, 0.5], ["O", "4e", 0.1777, 0.2387, 0.3253], ["O", "4e", 0.3342, 0.7293, 0.6677]], "relaxed_in": "r²SCAN", "starting_structure": "a calculated one from the Alexandria database"}, "ground_state": {"method": "r²SCAN", "program": "our DFT code", "energy_above_hull_meV_per_atom": 11, "magnetic_order": "ferromagnetic", "kind_of_order_is_decided_in_this_method": false}, "notes_on_the_results": {"notes": ["Within 1.5 eV of the Fermi level the density of states, per eV and atom and averaged over about 0.1 eV, is highest (0.81) at the lower end of that range. Within 1.5 eV of the Fermi level it is lowest (0.100) at −0.10 eV.", "The remaining notes are on the crystal's structure and ground state.", "The magnetic order is undecided, since the lowest states are too close to rank with confidence.", "The ground state leaves out spin–orbit coupling, which is strong on Rh, and can change or remove the moments, and with them the order and any gap."]}, "run_times": {"this_property": ["Our DFT code, r²SCAN single point with density of states (12 atoms, 392 k-points, 2,535-point k-mesh for the density of states, spin-polarised): 69 s on 16 vCPUs (AMD EPYC)."]}}